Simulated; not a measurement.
{"formula": "SrNp2F12", "space_group": "I4/mcm", "property": "magnetic ground state among collinear orders", "method": {"name": "r²SCAN", "program": "dft", "known_error": "On compounds of Ce, Yb and the actinides in our tests, it told rightly whether a magnet has a net moment or is an antiferromagnet in 29 of 41, and gave moments to 30 of 43 that have no magnetic order."}, "notes": ["The moments are spins alone, and a site's is that within a sphere whose radius is about 0.4 of its atom's shortest bond.", "A label such as F3 counts that element's sites, in the structure's order.", "The values with spin–orbit coupling rest on a further run, with no atom moved and the spins started along c. All the others leave it out. A small change in an actinide's spin doesn't show that the coupling matters little.", "A partly filled 5f shell has several states in r²SCAN, and a calculation can end in one that is up to 0.1 eV per atom above the lowest, with another gap and another ranking of the magnetic orders.", "The moments on neptunium are the spins alone, without the orbital moment, which opposes the spin and is usually as large or larger. The real moments on neptunium, and their order, may be quite different, or they may vanish.", "r²SCAN puts the filled 5f levels of neptunium too high and the empty ones too low, so the real gap may be much wider than r²SCAN's, as it was by 1.5 to 2 eV in our tests of three dioxides.", "With spin–orbit coupling a gap in r²SCAN is usually too narrow, so it needn't be nearer the real one than the gap without."], "caution": "Some of these results are doubtful; see the notes after them.", "values": {"magnetic_order": "antiferromagnetic", "kind_of_order_is_decided_in_this_method": false, "net_moment_μB_per_formula_unit": 0.0, "site_moments_μB": {"Np": [1.76, -1.76], "F3": [0.03, -0.03]}, "with_spin_orbit": {"sizes_of_spin_moments_μB": {"Np": 1.65}}, "without_it_on_the_same_k_points": {"sizes_of_spin_moments_μB": {"Np": 1.76}}, "list_of_orders": [{"order": "spins opposed in all of the Np–Np pairs at 3.87 Å, half at 4.96 Å, none at 6.32 Å and half at 6.36 Å", "energy_meV_per_magnetic_atom": -0.1}, {"order": "the ground state's order (spins opposed in all of the Np–Np pairs at 3.87 Å, half at 4.96 Å, all at 6.32 Å and half at 6.36 Å)", "energy_meV_per_magnetic_atom": -0.1}, {"order": "spins opposed in all of the Np–Np pairs at 3.87 Å, half at 4.96 Å, half at 6.32 Å and half at 6.36 Å", "energy_meV_per_magnetic_atom": -0.1}, {"order": "spins opposed in none of the Np–Np pairs at 3.87 Å, none at 4.96 Å, all at 6.32 Å and all at 6.36 Å", "energy_meV_per_magnetic_atom": 0.0}, {"order": "parallel spins", "energy_meV_per_magnetic_atom": 0}]}, "structure": {"cell": {"a": 9.197, "c": 11.484}, "sites": [["Sr", "4a", 0, 0, 0.25], ["Np", "8h", 0.1488, 0.6488, 0], ["F", "8g", 0, 0.5, 0.1046], ["F", "8h", 0.3091, 0.8091, 0], ["F", "32m", 0.0596, 0.2139, 0.3744]], "relaxed_in": "r²SCAN", "starting_structure": "a guess, made by putting other elements into another crystal's structure, and relaxing or resizing it with learned potentials"}, "ground_state": {"method": "r²SCAN", "program": "dft", "energy_above_hull_meV_per_atom": 2}, "notes_on_the_results": {"notes": ["By their coarse meshes of k-points, the list's energies can be several meV off.", "The lowest orders that were compared lie within 1 meV per magnetic atom of each other, so in this method the crystal would order only below about 10 K, if at all, unless other pairs of spins couple more strongly.", "The magnetic order is undecided, since the lowest states are too close to rank with confidence. One of them has a net moment of 2.0 μB per formula unit, and the values are for another. Spins are opposed in all of the Np–Np pairs at 3.87 Å and in half at 4.96 Å. The spins form alternating (100) layers, 1.9 to 2.7 Å apart.", "This is the lowest state found from nine collinear starts. The list's distances and energies, per Np, are from rougher runs with fewer k-points, on the structure relaxed from parallel spins. With the full k-points, and relaxed only where that promised a gain, this state lies 0.1 meV per Np below parallel spins. Relaxing this order promised next to no gain, so its structure is the one to which the parallel start relaxed. The gap depends on the order: in r²SCAN and on the same k-points, another state, with a net moment of 2.0 μB per formula unit, has a gap that is 0.12 eV narrower. The list leaves out further states, from 0.0 up."]}}